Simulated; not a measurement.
{"formula": "RbKSiTeS2", "space_group": "C2/m", "property": "orbital make-up of the electronic states", "method": {"name": "r²SCAN+rVV10, with Löwdin's projections of the states", "program": "our DFT code", "known_error": "In our tests on 61 crystals, our DFT code and VASP agreed within 0.05 eV on a centre and 1 point on a share nine times in ten, but another choice of orbitals often changes a share by 10 to 60% of itself, and typically moves a centre by 0.1 eV, or by 0.3 for an early metal's d and 0.7 for a metal's p."}, "notes": ["Our DFT code projects the states on free atoms' orbitals, made orthogonal by Löwdin's method, and our own script averages over energy, so counts and shares are approximate.", "A shell's centre is the mean energy of the middle 80% of its filled states, over all its element's atoms, and its marks are the means around their 10% and 90% points. Its count includes its share of the bonds, so a formally empty shell has one too.", "Energies are from the valence-band top, and states are counted down to −17 eV. A shell may have gaps between its marks, so its centre is a mean and needn't be a level. Weight in a distant band can pull a mark far out, and the centre too.", "The shares of the highest filled and the lowest empty state are means over any states that are degenerate with them. Those within 0.3 eV can differ, since a flatter band nearby can outweigh that state.", "These states are calculated without spin–orbit coupling, which would split Rb 4p and Te 5p.", "The remaining notes are on the crystal's structure and ground state.", "The gap in r²SCAN+rVV10 is typically 20 to 30% too narrow, by our tests."], "caution": "Some of these results are doubtful; see the notes after them.", "structure": {"cell": {"a": 14.197, "b": 7.051, "c": 9.83, "beta": 127.95}, "sites": [["Rb", "4i", 0.167, 0, 0.7817], ["K", "4i", 0.4067, 0, 0.6541], ["Si", "4i", 0.1139, 0, 0.1797], ["Te", "4i", 0.3094, 0, 0.2386], ["S", "4g", 0, 0.2297, 0], ["S", "4i", 0.1219, 0, 0.3969]], "relaxed_in": "r²SCAN+rVV10", "starting_structure": "a calculated one from the Open Quantum Materials Database"}, "values": {"filled_shells": {"Rb 4p": {"electrons_per_atom": 6.0, "centre_eV": -10.51, "lower_mark_eV": -10.7, "upper_mark_eV": -10.1}, "K 3p": {"electrons_per_atom": 6.0, "centre_eV": -13.44, "lower_mark_eV": -13.5, "upper_mark_eV": -13.3}, "Si 3p": {"electrons_per_atom": 2.3, "centre_eV": null, "lower_mark_eV": null, "upper_mark_eV": -2.5}, "Te 5s": {"electrons_per_atom": 1.8, "centre_eV": -9.74, "lower_mark_eV": -10.8, "upper_mark_eV": -5.8}, "Te 5p": {"electrons_per_atom": 4.9, "centre_eV": -0.93, "lower_mark_eV": -3.5, "upper_mark_eV": -0.2}, "S 3p": {"electrons_per_atom": 4.8, "centre_eV": -2.38, "lower_mark_eV": -5.6, "upper_mark_eV": -0.7}}, "shares_within_0.3_eV_of_the_valence_band_top_percent": {"Te 5p": 78, "S 3p": 18, "Si 3p": 1, "the rest": 3}, "shares_within_0.3_eV_of_the_conduction_band_bottom_percent": {"S 3p": 24, "Si 3p": 12, "Te 5p": 8, "the rest": 56}, "shares_of_the_highest_filled_state_percent": {"Te 5p": 75, "S 3p": 23, "the rest": 2}, "shares_of_the_lowest_empty_state_percent": {"S 3p": 22, "Si 3p": 13, "Te 5p": 5, "the rest": 60}}, "ground_state": {"method": "r²SCAN+rVV10", "program": "our DFT code", "energy_above_hull_meV_per_atom": 27, "magnetic_order": "none"}, "notes_on_the_results": {"notes": ["Part of Si 3p lies far down, among the s bands, which pull its lower mark down to −13.0 eV, and can pull its centre too, which comes out at −6.10 eV, so neither is given as a value.", "The highest energy at which Rb 4p holds most of the states is −10.39 eV, and the next band begins 0.15 eV above that. The highest energy at which K 3p holds most of the states is −13.34 eV, and the next band begins 0.40 eV above that.", "The rest of the states lies in shells that aren't named, such as most elements' outer s, or in no orbital, as between the atoms. At the conduction-band bottom it is so large that the named shells are a poor description. Most metals' empty p shells aren't projected on, so their neighbours' counts and shares take in part of that weight."]}, "run_times": {"this_property": ["Our DFT code, r²SCAN+rVV10 single point with density of states (12 atoms, 5×5×5 k-mesh, 10×10×10 k-mesh for the density of states): 76 s on 16 vCPUs (Intel Xeon)."]}}